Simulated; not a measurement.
{"formula": "YZrF7", "space_group": "P2_1", "property": "elastic stiffness", "method": {"name": "r²SCAN, from the stresses under strains of about 1% with the atoms relaxed, at 0 K", "program": "dft", "known_error": "In our tests of r²SCAN on semiconductors and insulators without moments, the bulk modulus was typically 6% from the measured one (167 crystals), and the shear modulus 4%, mostly too high (57)."}, "notes": ["The constants are the independent ones, in Voigt's notation, with x along a and y in the plane of a and b.", "The first three moduli are a polycrystal's, as Hill's means of Reuss's and Voigt's bounds, and they give the sound speeds and the Debye temperature. The hydrostatic bulk modulus is a single crystal's, in the limit of zero pressure. The minimum conductivity is Cahill's estimate of what vibrations alone would carry in the same solid fully disordered, at high temperature, and isn't the crystal's.", "An elastically stable crystal can still have unstable vibrations.", "The remaining notes are on the crystal's structure and ground state.", "The gap of a halide in r²SCAN is typically 25 to 35% too narrow, by our tests."], "caution": "Some of these results are doubtful; see the notes after them.", "values": {"bulk_modulus_GPa": 51.7, "shear_modulus_GPa": 31.5, "young_modulus_GPa": 78.6, "poisson_ratio": 0.25, "elastically_stable": true, "elastic_constants_GPa": {"C11": 95.1, "C12": 55.7, "C13": 23.7, "C22": 67.5, "C23": 16.1, "C33": 133, "C44": 26.8, "C55": 23.7, "C66": 77.9, "C15": 6.2, "C25": 12.5, "C35": -6.7, "C46": 3.6}, "density_g_per_cm3": 3.73, "hydrostatic_bulk_modulus_GPa": 49.3, "bulk_modulus_bounds_GPa": [49.3, 54.1], "shear_modulus_bounds_GPa": [24.0, 39.0], "universal_anisotropy_index": 3.2, "bulk_over_shear_modulus": 1.64, "young_moduli_along_x_y_z_GPa": [47.8, 31.3, 124], "linear_compressibilities_along_x_y_z_per_TPa": [1.94, 13.0, 5.28], "longitudinal_sound_speed_km_per_s": 5.01, "transverse_sound_speed_km_per_s": 2.91, "mean_sound_speed_km_per_s": 3.23, "debye_temperature_K": 385, "minimum_lattice_thermal_conductivity_W_per_m_K": 0.97}, "structure": {"cell": {"a": 6.038, "b": 5.767, "c": 8.218, "beta": 103.09}, "sites": [["Y", "2a", 0.1521, 0, 0.1869], ["Zr", "2a", 0.316, 0.9925, 0.7258], ["F", "2a", 0.0378, 0.2933, 0.0179], ["F", "2a", 0.0686, 0.2314, 0.7087], ["F", "2a", 0.1004, 0.721, 0.7095], ["F", "2a", 0.2657, -0.0017, 0.4759], ["F", "2a", 0.3626, 0.9909, 0.9755], ["F", "2a", 0.4375, 0.2535, 0.265], ["F", "2a", 0.4311, 0.7294, 0.2541]], "relaxed_in": "r²SCAN", "starting_structure": "a calculated one from the Materials Project"}, "ground_state": {"method": "r²SCAN", "program": "dft", "energy_above_hull_meV_per_atom": 19, "magnetic_order": "none"}, "notes_on_the_results": {"notes": ["The crystal is so anisotropic that its polycrystal's shear modulus, and what follows from that, is only a rough guide.", "The remaining notes are on the crystal's structure and ground state.", "Another structure of this formula, one built by analogy in space group P2_1/c, lies 5 meV per atom below the crystal."]}, "run_times": {"this_property": ["r²SCAN relaxation in a fixed cell for the elastic constants, 5 runs (18 atoms, 72 k-points): from 27 s (2 steps) to 2.6 min (6 steps) on 4 vCPUs (Intel Xeon), summing to 9.0 min.", "r²SCAN relaxation in a fixed cell for the elastic constants, 4 runs (18 atoms, 72 k-points): from 19 s (5 steps) to 47 s (6 steps) on 16 vCPUs (AMD EPYC), summing to 2.1 min.", "Together these used 70 vCPU-minutes."]}}